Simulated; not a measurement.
{"material": "amorphous Al₀.₇Y₀.₃O₁.₅ on monolayer WSe₂", "family": "amorphous insulators on monolayer channels", "design": {"channel": "WSe2", "host": "Al", "guest": "Y", "share": 0.3, "nitrogen": 0}, "what": "one periodic stack of amorphous Al₀.₇Y₀.₃O₁.₅ and monolayer WSe₂, with two interfaces", "formula": "Al38W12Y16H8O85Se24", "method": "A stack is periodic, with one perfect trigonal prismatic sheet of 12 formula units between the two faces of a film of the insulator. The film was melted and quenched alone by the learned potential PET-MAD, with every mass set to 25 u, and four hydrogens on each face, which extra anions balance (two H₂O in an oxide). Restraints kept it within 21 Å, the anions apart, and each hydrogen on an anion near its face. That potential, with D3's dispersion, laid the sheet on the film and set the stack's height. Then r²SCAN+rVV10 relaxed its atoms for up to about eight steps at Γ, and r²SCAN at one other k-point lined up the sheet and the film's middle by the potentials at their atoms. The insulator's edges are medians over 6 cells of the glass alone, which PET-MAD quenched and r²SCAN relaxed. They are from PBE0 with 1/ε∞ of exact exchange, in one snapshot of PET-MAD's zero-point and 300 K vibrations. The sheet is cut from the 2H crystal, as r²SCAN+rVV10 relaxes that. Its edges are the free sheet's in HSE06, each moved as spin–orbit coupling moves r²SCAN's. The code is our DFT code, but for the crystal, the spin–orbit shifts and the glass's ε∞, which are VASP's.", "check_against_measurements": {"summary": "This method failed its check, against 20 barriers for holes by photoemission on MoS₂ and WS₂ of one or more layers. A change of insulator was 1.31 eV off (root mean square), where 0.5 was allowed and predicting no change gives 1.28. The values were 1.0 eV off, and the worst, one each of TiO₂ and ZnO, 2.5 eV. Three changes of channel on silica were 0.95 eV off, against 0.57. Six conduction edges by internal photoemission were from 0.4 eV too low to 1.4 eV too high. These figures are from before hydrogen was tethered to the anions in the melt. The channel's gap, which the barrier for electrons subtracts, is unchecked, as are the density, the permittivity and the bonds.", "properties": {}}, "caveats": ["The barriers rest on the dipoles of the film's faces, which the potential and the assumed amount of hydrogen set, and the standard errors leave that out. The potential feels no long-range field, and nothing keeps a film unpolarised. So a stack's barriers are for the film's middle, between faces whose own can differ by 2 eV. An insulator that is grown on a sheet may meet it quite differently, and its screening of the sheet's gap isn't included.", "A stack has a gap if r²SCAN gives it over 0.3 eV at its one k-point. The others are averaged in, and the mean is unsound if they are the majority.", "By our own rule, a cell is partly crystallised if its cations' strongest Bragg peak is over half a perfect crystal's. Glassy ones have 0.15 to 0.4 of it, and some lie between.", "The hybrid's gaps of these glasses can miss those of real films by about 2 eV either way. Silica's is 9.9 eV against a measured 8.9 (Afanas'ev and Stesmans, 2000).", "The quick quench leaves defects in some films, such as molecules of water, or silicon with under four anions."], "this_stack": {"electron_barrier_ev": 1.804, "hole_barrier_ev": 3.011, "r2scan_gap_at_one_k_point_ev": 2.181}, "mean_of_all_stacks": {"electron_barrier_ev": 1.811, "hole_barrier_ev": 3.004, "percent_with_a_gap": 100.0}, "partly_crystallised": false, "strongest_bragg_peak_of_the_cations": 0.208, "closest_pair_across_without_hydrogen": {"atoms": "Se–O", "angstrom": 2.79}, "hydrogens_on_no_anion": 0, "oxygens_with_two_or_more_hydrogens": 1, "quench_ps": 14.1, "structure_from_learned_potential": {"lattice_angstrom": [[11.424, 0.0, 0.0], [-5.712, 9.894, 0.0], [0.0, 0.0, 25.113]], "sites_fractional": [["W", 0.1404, 0.6441, 0.0608], ["Se", 0.8067, 0.3096, 0.9944], ["Se", 0.8059, 0.3117, 0.1274], ["W", 0.3075, 0.9778, 0.0609], ["Se", 0.9747, 0.6446, 0.994], ["Se", 0.9735, 0.6435, 0.1269], ["W", 0.1426, 0.1439, 0.0612], ["Se", 0.8053, 0.8086, 0.9958], ["Se", 0.8069, 0.8096, 0.1277], ["W", 0.3071, 0.4782, 0.0612], ["Se", 0.9737, 0.1451, 0.9975], ["Se", 0.9737, 0.1443, 0.1269], ["W", 0.4735, 0.8105, 0.0614], ["Se", 0.1402, 0.4772, 0.9947], ["Se", 0.1409, 0.4791, 0.1276], ["W", 0.473, 0.3097, 0.0604], ["Se", 0.1405, 0.9773, 0.9948], ["Se", 0.1406, 0.9768, 0.1272], ["W", 0.6391, 0.6443, 0.0613], ["Se", 0.3069, 0.3109, 0.9946], ["Se", 0.3077, 0.3113, 0.1269], ["W", 0.8045, 0.9748, 0.0615], ["Se", 0.4734, 0.6441, 0.9948], ["Se", 0.4732, 0.6441, 0.1278], ["W", 0.6399, 0.1437, 0.061], ["Se", 0.3074, 0.8107, 0.9948], ["Se", 0.3066, 0.8109, 0.1274], ["W", 0.8091, 0.4776, 0.0602], ["Se", 0.4738, 0.1436, 0.9943], ["Se", 0.4739, 0.1448, 0.1271], ["W", 0.9738, 0.81, 0.0609], ["Se", 0.64, 0.4775, 0.995], ["Se", 0.6421, 0.4778, 0.1251], ["W", 0.9736, 0.3138, 0.0616], ["Se", 0.64, 0.9764, 0.995], ["Se", 0.6399, 0.9775, 0.1277], ["Al", 0.3164, 0.7813, 0.3591], ["Al", 0.1878, 0.8264, 0.6584], ["O", 0.357, 0.3524, 0.3241], ["O", 0.3902, 0.1892, 0.5647], ["O", 0.6517, 0.4352, 0.3317], ["O", 0.5779, 0.751, 0.6384], ["O", 0.2554, 0.5412, 0.5843], ["Y", 0.3475, 0.3819, 0.5951], ["O", 0.9146, 0.6785, 0.3316], ["O", 0.6509, 0.9646, 0.3374], ["Al", 0.8188, 0.9882, 0.3219], ["O", 0.8967, 0.7007, 0.785], ["O", 0.9681, 0.3473, 0.423], ["O", 0.0627, 0.5766, 0.7959], ["O", 0.5108, 0.5765, 0.4187], ["Y", 0.1397, 0.1751, 0.316], ["O", 0.9913, 0.7151, 0.5205], ["O", 0.558, 0.01, 0.7853], ["O", 0.2683, 0.7448, 0.5188], ["Y", 0.1686, 0.085, 0.8025], ["Y", 0.9509, 0.1383, 0.8797], ["O", 0.5976, 0.224, 0.6389], ["O", 0.7552, 0.1133, 0.558], ["Al", 0.0089, 0.1022, 0.5611], ["Al", 0.9582, 0.5841, 0.5643], ["O", 0.6265, 0.8436, 0.5424], ["O", 0.1082, 0.5007, 0.6883], ["O", 0.5591, 0.4457, 0.6244], ["O", 0.7712, 0.7067, 0.5973], ["O", 0.225, 0.0617, 0.3626], ["O", 0.9213, 0.4586, 0.333], ["O", 0.7205, 0.5969, 0.4923], ["Al", 0.761, 0.2536, 0.8474], ["O", 0.7613, 0.3011, 0.505], ["Y", 0.5129, 0.1855, 0.5026], ["Al", 0.8872, 0.2885, 0.5492], ["O", 0.6416, 0.803, 0.8359], ["O", 0.0862, 0.6779, 0.6121], ["Al", 0.1606, 0.0863, 0.6583], ["Y", 0.4864, 0.3914, 0.7131], ["O", 0.6307, 0.0122, 0.6537], ["Al", 0.1975, 0.5664, 0.5208], ["O", 0.1254, 0.3757, 0.7773], ["O", 0.5409, 0.2457, 0.7483], ["O", 0.1589, 0.692, 0.3902], ["O", 0.339, 0.9551, 0.6181], ["O", 0.356, 0.0764, 0.8272], ["O", 0.8653, 0.1264, 0.7012], ["O", 0.3237, 0.8928, 0.3118], ["Al", 0.5563, 0.4955, 0.4641], ["Al", 0.6135, 0.942, 0.8379], ["O", 0.8658, 0.1656, 0.3469], ["Y", 0.259, 0.6312, 0.7504], ["O", 0.2616, 0.1005, 0.2619], ["O", 0.9389, 0.8056, 0.4241], ["O", 0.0874, 0.8693, 0.8378], ["Y", 0.6679, 0.1661, 0.7208], ["O", 0.6829, 0.572, 0.8684], ["Al", 0.9739, 0.3387, 0.3496], ["Y", 0.1639, 0.9068, 0.5492], ["O", 0.334, 0.1743, 0.6716], ["Al", 0.4231, 0.1342, 0.6255], ["Al", 0.6102, 0.7503, 0.7051], ["Y", 0.0808, 0.3057, 0.6849], ["O", 0.1071, 0.9251, 0.6336], ["Al", 0.6649, 0.9939, 0.5091], ["O", 0.3119, 0.4069, 0.6796], ["O", 0.9191, 0.2803, 0.6195], ["O", 0.7843, 0.4862, 0.5797], ["O", 0.6951, 0.2396, 0.401], ["O", 0.4822, 0.1925, 0.3277], ["Y", 0.4729, 0.8582, 0.6049], ["O", 0.8246, 0.2915, 0.7794], ["Al", 0.361, 0.8794, 0.4742], ["Y", 0.3085, 0.4719, 0.3784], ["O", 0.6315, 0.2937, 0.8552], ["O", 0.5386, 0.3379, 0.4392], ["Al", 0.8313, 0.366, 0.4439], ["Al", 0.4868, 0.3395, 0.296], ["O", 0.8044, 0.5001, 0.2334], ["Al", 0.4905, 0.2421, 0.8135], ["O", 0.5972, 0.6076, 0.7449], ["Al", 0.1806, 0.5955, 0.6328], ["Al", 0.9916, 0.4042, 0.8032], ["Y", 0.5738, 0.786, 0.3908], ["O", 0.9308, 0.013, 0.802], ["O", 0.1638, 0.2335, 0.8553], ["O", 0.0031, 0.2308, 0.5204], ["O", 0.9367, 0.3382, 0.8686], ["O", 0.3826, 0.6721, 0.3484], ["O", 0.4515, 0.8906, 0.869], ["Y", 0.8587, 0.6902, 0.7015], ["Y", 0.1137, 0.0278, 0.4321], ["O", 0.5056, 0.988, 0.516], ["Al", 0.996, 0.6113, 0.3737], ["Al", 0.0821, 0.3109, 0.4595], ["O", 0.0819, 0.0886, 0.7182], ["Al", 0.8818, 0.6709, 0.4671], ["O", 0.4274, 0.8648, 0.4152], ["O", 0.374, 0.3114, 0.7954], ["O", 0.7504, 0.4763, 0.6949], ["Al", 0.6659, 0.5551, 0.5636], ["O", 0.2593, 0.8109, 0.7856], ["O", 0.0828, 0.7738, 0.715], ["Al", 0.3247, 0.0403, 0.3164], ["O", 0.2942, 0.9927, 0.4759], ["O", 0.3656, 0.551, 0.8202], ["Al", 0.6866, 0.3993, 0.6355], ["O", 0.9243, 0.0488, 0.2635], ["O", 0.8659, 0.9937, 0.6034], ["O", 0.2987, 0.746, 0.6662], ["O", 0.1254, 0.3658, 0.3267], ["Al", 0.2623, 0.3769, 0.8157], ["O", 0.2192, 0.4757, 0.4698], ["O", 0.488, 0.7513, 0.7474], ["Al", 0.7984, 0.101, 0.6284], ["O", 0.5232, 0.3676, 0.2295], ["Al", 0.8892, 0.8103, 0.3579], ["Al", 0.7134, 0.0949, 0.3844], ["O", 0.9281, 0.9542, 0.9051], ["O", 0.498, 0.4727, 0.5303], ["O", 0.7399, 0.801, 0.3378], ["O", 0.1477, 0.2339, 0.4194], ["Al", 0.5257, 0.6628, 0.7971], ["O", 0.1323, 0.1916, 0.6125], ["O", 0.7103, 0.0072, 0.4426], ["O", 0.7895, 0.8487, 0.7121], ["Al", 0.5881, 0.2986, 0.3781], ["Al", 0.071, 0.7348, 0.7857], ["O", 0.9688, 0.9917, 0.3558], ["Al", 0.3937, 0.9494, 0.8122], ["O", 0.0141, 0.4775, 0.5368], ["O", 0.8825, 0.5373, 0.4298], ["Al", 0.9026, 0.0132, 0.7331], ["O", 0.0663, 0.0174, 0.5211], ["Al", 0.8131, 0.5147, 0.3007], ["Al", 0.7217, 0.8254, 0.5939], ["O", 0.7356, 0.0903, 0.8667], ["Y", 0.8457, 0.8088, 0.8454], ["H", 0.7124, 0.4556, 0.2203], ["H", 0.4496, 0.349, 0.206], ["H", 0.8983, 0.0782, 0.2321], ["H", 0.2589, 0.0749, 0.2253], ["H", 0.1451, 0.8875, 0.8684], ["H", 0.6928, 0.4954, 0.8566], ["H", 0.6432, 0.5439, 0.9037], ["H", 0.4067, 0.8393, 0.9003]]}, "structure_after_r2scan": {"lattice_angstrom": [[11.424, 0.0, 0.0], [-5.712, 9.894, 0.0], [0.0, 0.0, 25.113]], "sites_fractional": [["W", 0.1188, 0.6428, 0.059], ["Se", 0.7853, 0.3088, 0.9926], ["Se", 0.7848, 0.3106, 0.1264], ["W", 0.2859, 0.9762, 0.0595], ["Se", 0.9526, 0.6435, 0.9919], ["Se", 0.9525, 0.6428, 0.1255], ["W", 0.1205, 0.1423, 0.0597], ["Se", 0.7833, 0.8074, 0.9931], ["Se", 0.7855, 0.8084, 0.1266], ["W", 0.2848, 0.4758, 0.0599], ["Se", 0.952, 0.144, 0.9957], ["Se", 0.9518, 0.1428, 0.1256], ["W", 0.4518, 0.8091, 0.0598], ["Se", 0.1189, 0.4758, 0.9927], ["Se", 0.1187, 0.4776, 0.1265], ["W", 0.4516, 0.3083, 0.0595], ["Se", 0.1192, 0.976, 0.9928], ["Se", 0.1186, 0.975, 0.126], ["W", 0.6181, 0.6434, 0.0599], ["Se", 0.2858, 0.3096, 0.9931], ["Se", 0.2857, 0.3093, 0.1263], ["W", 0.7836, 0.9733, 0.0598], ["Se", 0.4511, 0.6422, 0.9931], ["Se", 0.4514, 0.6426, 0.1265], ["W", 0.6192, 0.1428, 0.0595], ["Se", 0.2856, 0.8096, 0.9929], ["Se", 0.2848, 0.809, 0.126], ["W", 0.787, 0.4765, 0.0587], ["Se", 0.4525, 0.1425, 0.9927], ["Se", 0.4524, 0.1423, 0.1262], ["W", 0.9516, 0.8092, 0.059], ["Se", 0.6178, 0.4759, 0.9936], ["Se", 0.6211, 0.4775, 0.1243], ["W", 0.9519, 0.3121, 0.0601], ["Se", 0.6184, 0.9752, 0.9933], ["Se", 0.6183, 0.9757, 0.1264], ["Al", 0.3191, 0.7796, 0.3594], ["Al", 0.196, 0.8285, 0.6587], ["O", 0.3603, 0.3518, 0.3255], ["O", 0.3983, 0.1913, 0.5647], ["O", 0.6537, 0.4342, 0.3315], ["O", 0.5845, 0.7519, 0.6387], ["O", 0.2588, 0.5381, 0.5849], ["Y", 0.3538, 0.3835, 0.5962], ["O", 0.9169, 0.6775, 0.3313], ["O", 0.6547, 0.9652, 0.3377], ["Al", 0.8223, 0.9881, 0.3221], ["O", 0.9057, 0.7044, 0.785], ["O", 0.9713, 0.3473, 0.4228], ["O", 0.0707, 0.579, 0.7968], ["O", 0.5142, 0.5775, 0.4196], ["Y", 0.1423, 0.1761, 0.3182], ["O", 0.9975, 0.7149, 0.5202], ["O", 0.5661, 0.0133, 0.7863], ["O", 0.2755, 0.7433, 0.5194], ["Y", 0.1763, 0.0858, 0.8034], ["Y", 0.9567, 0.1387, 0.8777], ["O", 0.6053, 0.2262, 0.6396], ["O", 0.7595, 0.1133, 0.5589], ["Al", 0.015, 0.1034, 0.5618], ["Al", 0.9651, 0.5849, 0.5644], ["O", 0.6345, 0.8446, 0.5425], ["O", 0.115, 0.5026, 0.6888], ["O", 0.5666, 0.4467, 0.6246], ["O", 0.7779, 0.7076, 0.598], ["O", 0.2291, 0.0624, 0.3649], ["O", 0.9216, 0.4566, 0.332], ["O", 0.7256, 0.5963, 0.4929], ["Al", 0.768, 0.2557, 0.8482], ["O", 0.766, 0.3006, 0.5055], ["Y", 0.5188, 0.1859, 0.5027], ["Al", 0.8914, 0.2881, 0.5498], ["O", 0.6486, 0.8042, 0.8367], ["O", 0.093, 0.6793, 0.6123], ["Al", 0.1684, 0.0887, 0.6588], ["Y", 0.4953, 0.3939, 0.7137], ["O", 0.6372, 0.0129, 0.655], ["Al", 0.203, 0.5647, 0.5212], ["O", 0.132, 0.3772, 0.7779], ["O", 0.5471, 0.2465, 0.7489], ["O", 0.1606, 0.6839, 0.3888], ["O", 0.347, 0.9573, 0.6185], ["O", 0.3635, 0.0782, 0.8278], ["O", 0.8727, 0.1278, 0.7019], ["O", 0.3244, 0.8917, 0.3128], ["Al", 0.5607, 0.4974, 0.4651], ["Al", 0.6202, 0.943, 0.8387], ["O", 0.8702, 0.1659, 0.347], ["Y", 0.2663, 0.6328, 0.7507], ["O", 0.2614, 0.0989, 0.2639], ["O", 0.9416, 0.804, 0.4241], ["O", 0.0948, 0.8697, 0.8389], ["Y", 0.6756, 0.1688, 0.7215], ["O", 0.6911, 0.5713, 0.8675], ["Al", 0.9771, 0.3391, 0.3493], ["Y", 0.1697, 0.9073, 0.5497], ["O", 0.342, 0.1775, 0.6712], ["Al", 0.4312, 0.1367, 0.6256], ["Al", 0.6176, 0.7529, 0.7054], ["Y", 0.0873, 0.3076, 0.6855], ["O", 0.1154, 0.9275, 0.634], ["Al", 0.6714, 0.9945, 0.5096], ["O", 0.3197, 0.4091, 0.6806], ["O", 0.925, 0.2812, 0.62], ["O", 0.7919, 0.4879, 0.5803], ["O", 0.698, 0.2391, 0.4015], ["O", 0.4839, 0.1913, 0.3291], ["Y", 0.4804, 0.8601, 0.6056], ["O", 0.8325, 0.2936, 0.7802], ["Al", 0.3665, 0.879, 0.4752], ["Y", 0.3119, 0.4729, 0.3785], ["O", 0.6397, 0.298, 0.8553], ["O", 0.5436, 0.3396, 0.44], ["Al", 0.8349, 0.3657, 0.4444], ["Al", 0.4878, 0.3366, 0.2965], ["O", 0.8021, 0.5025, 0.2324], ["Al", 0.4972, 0.244, 0.8141], ["O", 0.605, 0.6103, 0.7454], ["Al", 0.1872, 0.5964, 0.6331], ["Al", 0.9992, 0.4067, 0.8042], ["Y", 0.5772, 0.7858, 0.3904], ["O", 0.9376, 0.0127, 0.8022], ["O", 0.1711, 0.2344, 0.8551], ["O", 0.0064, 0.2294, 0.5203], ["O", 0.9434, 0.3405, 0.8694], ["O", 0.3881, 0.6731, 0.3477], ["O", 0.4579, 0.8915, 0.8699], ["Y", 0.8672, 0.6926, 0.7017], ["Y", 0.1147, 0.027, 0.4331], ["O", 0.5119, 0.9881, 0.5162], ["Al", 0.9974, 0.6087, 0.3728], ["Al", 0.0847, 0.3101, 0.4594], ["O", 0.0901, 0.0906, 0.7189], ["Al", 0.8865, 0.6698, 0.4673], ["O", 0.4295, 0.8629, 0.4155], ["O", 0.3818, 0.3138, 0.7957], ["O", 0.7565, 0.4785, 0.6956], ["Al", 0.6718, 0.5558, 0.5644], ["O", 0.2679, 0.8131, 0.7859], ["O", 0.0919, 0.7768, 0.7155], ["Al", 0.3259, 0.0394, 0.318], ["O", 0.2988, 0.9912, 0.4771], ["O", 0.3724, 0.5525, 0.8205], ["Al", 0.6948, 0.4013, 0.6361], ["O", 0.9296, 0.0488, 0.2642], ["O", 0.8723, 0.9951, 0.604], ["O", 0.3059, 0.7471, 0.6661], ["O", 0.1294, 0.3675, 0.3268], ["Al", 0.2695, 0.3783, 0.8159], ["O", 0.223, 0.4736, 0.4698], ["O", 0.4956, 0.7538, 0.748], ["Al", 0.8043, 0.1019, 0.6293], ["O", 0.5206, 0.3601, 0.2296], ["Al", 0.8921, 0.8095, 0.3579], ["Al", 0.7183, 0.0954, 0.3847], ["O", 0.9361, 0.9567, 0.9056], ["O", 0.5032, 0.4764, 0.5313], ["O", 0.7434, 0.8011, 0.3376], ["O", 0.1491, 0.2327, 0.4188], ["Al", 0.5329, 0.6645, 0.7975], ["O", 0.1384, 0.1932, 0.6131], ["O", 0.7159, 0.008, 0.4429], ["O", 0.7974, 0.8505, 0.7117], ["Al", 0.5915, 0.2995, 0.3786], ["Al", 0.0796, 0.7375, 0.7861], ["O", 0.9714, 0.9907, 0.3569], ["Al", 0.4014, 0.9514, 0.8129], ["O", 0.0194, 0.4769, 0.537], ["O", 0.8854, 0.5362, 0.4294], ["Al", 0.9106, 0.0144, 0.7332], ["O", 0.0724, 0.0183, 0.5221], ["Al", 0.8144, 0.5144, 0.2998], ["Al", 0.7286, 0.8264, 0.5945], ["O", 0.7417, 0.0919, 0.8674], ["Y", 0.8535, 0.8088, 0.8461], ["H", 0.7091, 0.4566, 0.2202], ["H", 0.4451, 0.339, 0.2069], ["H", 0.9051, 0.0755, 0.2317], ["H", 0.2523, 0.0681, 0.2278], ["H", 0.1508, 0.8862, 0.8699], ["H", 0.6992, 0.4923, 0.8567], ["H", 0.6486, 0.5443, 0.9024], ["H", 0.4045, 0.8181, 0.8938]]}, "definitions": "The barrier for holes is the channel's valence edge less the insulator's, and that for electrons is the insulator's conduction edge less the channel's. By our own rule, the glass's valence edge passes over one filled level for every 20 anions, which in oxides usually puts it 0.2 to 0.7 eV under the highest, and with nitrogen can put it further. Its conduction edge passes over up to as many empty levels that are spread over fewer than ten atoms.", "run_times": ["r²SCAN and HSE06 on the channel in our DFT code, 2 runs (3 to 12 atoms): 24 to 45 s each on 16 vCPUs (AMD EPYC, Intel Xeon).", "melt, quench and vibrations of the glass with PET-MAD, 6 runs (115 atoms): 1,015 to 2,264 s each on 4 vCPUs (AMD EPYC, Intel Xeon).", "r²SCAN relaxation of the glass in our DFT code, 6 runs (115 atoms): 102 to 998 s each on 16 vCPUs (AMD EPYC, Intel Xeon).", "levels of the glass in our DFT code, once with HSE06 and twice with dielectric-dependent PBE0, 6 runs (115 atoms): 194 to 282 s each on 16 vCPUs (AMD EPYC, Intel Xeon).", "melt and quench of the film with PET-MAD, 16 runs (147 atoms): 1,697 to 2,931 s each on 4 vCPUs (AMD EPYC).", "relaxation of the sheet on the film with PET-MAD and D3, 16 runs (183 atoms): 533 to 839 s each on 4 vCPUs (AMD EPYC).", "r²SCAN+rVV10 relaxation of the stack in our DFT code, 16 runs (183 atoms): 62 to 148 s each on 16 vCPUs (AMD EPYC, Intel Xeon)."]}